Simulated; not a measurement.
{"formula": "Fe5Pt4", "space_group": "I4/mmm", "property": "Bader charges", "method": {"name": "r²SCAN, with Bader's analysis of the density", "program": "our DFT code", "known_error": "In our tests on over 100 crystals, our DFT code's and VASP's mean charges of an element differed by 0.01 e in the median, and by about 0.3 e at most, in perchlorates, where our DFT code's match a calculation with all the electrons."}, "notes": ["Sites are numbered by element in the order of the structure's list, and are given only where an element's atoms differ by 0.05 e or more.", "A Bader charge is not an oxidation state: in a salt it's usually smaller, and in an alloy it also counts how the atoms share the space.", "Our own script averages the atoms' charges, and gives any maximum of the density on a bond between two like atoms of a non-metal or metalloid to those atoms.", "Electrons between the atoms, as in an electride, count as an atom's unless the density has a maximum there.", "The values leave out spin–orbit coupling.", "The remaining notes are on the crystal's structure and ground state.", "r²SCAN puts the magnetic metals Cr, Fe and Co too low in energy beside many of their compounds, so one that has been made can seem unstable, most of all where that element is among its competing phases.", "r²SCAN can give a metal moments that are too large, or that the real one lacks, and can choose the wrong order."], "structure": {"cell": {"a": 8.21, "c": 3.683}, "sites": [["Fe", "2a", 0, 0, 0], ["Fe", "8h", 0.3328, 0.3328, 0], ["Pt", "8i", 0.321, 0, 0]], "relaxed_in": "r²SCAN", "starting_structure": "a calculated one from the Alexandria database"}, "values": {"mean_charges_e": {"Fe": 0.61, "Pt": -0.77}, "charges_of_unlike_sites_e": {"Fe1": 0.51, "Fe2": 0.64}, "mean_basin_volumes_Å3": {"Fe": 10.6, "Pt": 17.8}}, "ground_state": {"method": "r²SCAN", "program": "our DFT code", "energy_above_hull_meV_per_atom": 61, "magnetic_order": "ferromagnetic"}, "run_times": {"this_property": ["Our DFT code, r²SCAN single point with Bader charges (9 atoms, 648 k-points, spin-polarised): 73 s on 4 vCPUs (AMD EPYC)."]}}